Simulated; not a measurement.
{"formula": "BaScNi4P4", "space_group": "P4/mmm", "property": "optical response and colour of a metal", "method": {"name": "r²SCAN", "program": "dft", "known_error": "In our tests on 21 metals, its reflectance near 633 nm missed the measured one by 4 percentage points in the median, but by 19 to 28 in copper, TiN and AuAl₂, and in an earlier test by 38 in VN."}, "notes": ["The spectrum is that of independent particles, without local fields or spin–orbit coupling. The free electrons' damping isn't calculated, but taken as 0.1 eV. The transitions between bands are smeared by 0.1 eV, and their lifetimes, which would smooth peaks and dips, are left out.", "A reflectance is a flat surface's at normal incidence, and the colour is that of its mirror reflection in daylight. They and ε are means over polarisations. The film is free-standing and has that mean ε, and the sunlight is AM1.5G. The sphere is far smaller than the wavelength, and a value for a range is a mean over photon energy. The dip is the lowest clear local minimum from 390 to 750 nm, and its place is only rough.", "The lowest plasmon is taken as the first energy at which ε₁ rises through zero with an ε₂ under 2, or under 5 if that zero is sharp. The strongest peak of energy loss can lie far higher. Over 8 eV ε₁ often grazes zero, so the plasmon can be many eV wide, and another zero could have counted. Its energy hasn't been tested against measurement."], "structure": {"cell": {"a": 3.801, "c": 10.766}, "sites": [["Ba", "1a", 0, 0, 0], ["Sc", "1d", 0.5, 0.5, 0.5], ["Ni", "4i", 0, 0.5, 0.2909], ["P", "2g", 0, 0, 0.3968], ["P", "2h", 0.5, 0.5, 0.1805]], "relaxed_in": "r²SCAN", "starting_structure": "a calculated one, made by putting other elements into a structure from the Materials Project or the Crystallography Open Database and relaxing it with the learned potential PET-OMat"}, "values": {"unscreened_plasma_energy_of_free_electrons_eV": 3.91, "least_unscreened_plasma_energy_over_polarisations_eV": 2.85, "polarisation_of_plasmon_and_onset": "across c", "lowest_plasmon_eV": 16.92, "interband_onset_eV": null, "reflectance_percent": {"450 nm": 47, "550 nm": 39, "633 nm": 34, "650 nm": 36}, "permittivity_at_633_nm": {"ε1": 2.0, "ε2": 7.3}, "dip_in_reflectance": {"wavelength_nm": 610, "reflectance_percent": 33}, "interband_ε2": {"0.5 eV": 47, "0.75 eV": 39, "1 eV": 25, "1.25 eV": 21, "1.5 eV": 12, "2 eV": 7.4, "3 eV": 8.5, "5 eV": 7.1}, "colour_CIELAB": {"L*": 68, "a*": -3, "b*": -9, "C*": 9}, "sunlight_absorbed_by_an_opaque_piece_percent": 47, "daylight_through_a_10_nm_film_percent": 39, "width_of_hyperbolic_range_eV": 0.0, "absorption_of_a_small_sphere_in_water_um2_per_um3": {"400 to 700 nm": 21, "700 to 1350 nm": 9.1}, "mean_interband_ε2_from_800_to_2500_nm": 28}, "ground_state": {"method": "r²SCAN", "program": "dft", "energy_above_hull_meV_per_atom": 27, "magnetic_order": "none"}, "notes_on_the_results": {"notes": ["The free electrons' plasma energy is 3.91 eV (4.4 across c and 2.8 along c). The plasmon is given for light polarised across c, where the crystal conducts best. That polarisation's ε₁ first rises through zero at 1.84 eV, but with an ε₂ of 8.1 that is too damped to count as a plasmon. The lowest zero that is sharp, or has little loss, is the plasmon at 16.92 eV.", "Up to 8 eV, the mean ε₂ of the transitions between bands has local peaks of 14 at 2.6 eV and 8.0 at 4.4 eV. For light polarised across c, the ε₂ of the transitions between bands is already over 1 at 0.3 eV, the lowest energy that is looked at, so no onset is given. A clear window, in which it stays under 1 just above the plasmon, is looked for only where the plasmon lies under 5 eV.", "At 633 nm, by axis, ε is 3.1 + 8.1i across c and −0.27 + 5.8i along c.", "Between 0.5 and 5 eV, a small sphere of it in water absorbs with its most prominent peak at 1.84 eV, where its cross-section for each volume is 24 μm² per μm³ and ε is −3.0 + 6.3i for the polarisation that absorbs most. By 5 eV that cross-section has risen further, to 52. The sphere's plasmon needs ε₁ near −3.5 and a small ε₂.", "From 6.58 eV to 7.19 eV, ε₁ is negative for one polarisation and positive for another, and that is the widest of several such stretches. But to count as hyperbolic it has to be larger in size than ε₂ in both, and no such range is 0.05 eV wide. Within that stretch it comes nearest at 7.13 eV, where ε is 0.42 + 5.3i across c and −0.44 + 5.5i along c."]}, "run_times": {"this_property": ["r²SCAN single point with independent-particle optics (10 atoms, 384 k-points, 192-point k-mesh for the optics, 137 bands, k·p interpolation between the k-points): 78 s on 4 vCPUs (AMD EPYC)."]}}